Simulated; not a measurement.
{"title": "A matched pair for the selective deposition of Ru: Ru(tmm)(CO)₃, with SiMe₂Cl₂ as the inhibitor, on Cu(111) and on Si₃N₄", "precursor": "Ru(tmm)(CO)₃ [tricarbonyl(trimethylenemethane)ruthenium]", "inhibitor": "SiMe₂Cl₂ [dichlorodimethylsilane]", "method": "Plane-wave PAW DFT, on periodic slabs. Learned potentials quenched any glass and proposed the poses and paths, and r²SCAN+rVV10 refined the lowest, so it gives the structures, bond lengths and charges. The other functionals' energies are single points on those structures, with hybrids only where the slab has a gap. A lower pose or path may exist, and only a few sorts of first reaction were searched. On a layer those were up to three sorts at what is left of the surface, and one attack on the inhibitor.", "known_errors": "Such calculations failed our test of whether they predict a measured selectivity. A kinetic rule, which we fixed beforehand, turned their energies into a call of growth on one surface, on the other, or with no selectivity. It was right for 22 of 50 published cases (44%), where always saying “no selectivity” is right for 25. Of the 25 selective cases it got 6 and had 3 backwards, and it called 9 of the other 25 selective. Where all the functionals agreed it was right for 19 of 38. On 24 further cases it got 11, as does that same guess. This tests the slabs, the energies and that rule together, and says nothing of any one energy's accuracy. The simpler comparisons of rates that are given here weren't tested themselves, and neither they nor the methods' agreement should be read as a forecast of whether or where a film grows. Each surface is one small, ideal patch, which is taken to stay as it is. A rate is that of the most reactive site that was found, however scarce, so a face with few such sites can seem as reactive as one with many. Steps, grain boundaries, dirt, later reactions, the precursor's decomposition in the gas and the growth of nuclei are left out, so a ratio of first steps' rates isn't a film's selectivity. This method's transition states missed our check against measurements: r²SCAN+rVV10 put 18 of 19, mostly of small molecules on silicon and metals, lower against the gas than experiments do, and was off by 0.38 eV on average (76% of their mean size, or 3.7 decades in a rate at 250 °C), and rev-vdW-DF2 by 0.30 eV (59%). A second check judged r²SCAN+rVV10's mean errors by pass marks that we fixed beforehand. Its measurements are mostly of small molecules, and its desorptions mostly of weakly bound ones, near 200 K. The 55 free-energy barriers to desorption from metals were 22% off, mostly too high, which passes, but is no better than guessing one value for all (rev-vdW-DF2 was 30% off, mostly too low, and misses). Without Au and Ag r²SCAN+rVV10's error is 32%, which would miss. The 31 on bare oxides and graphite were 18% off, which passes (rev-vdW-DF2 was 29% off, and misses). The 20 prefactors of desorption were 1.5 decades off, mostly too high, which only just passes, but is no better than guessing one value for all. The 16 free-energy barriers to a first reaction on metals were 26% off, mostly too low, which misses (rev-vdW-DF2 was 26% off, mostly too low, and misses). The 14 free-energy barriers to a layer's decomposition on metals were 51% off, mostly too high, which misses, and is no better than guessing one value for all (rev-vdW-DF2 was 50% off, and misses). The worst was four times too high, in a perfect layer that left its fragments no free site, and 3 more layers gave no value. The 10 chances that a precursor reacts at a collision were 4.2 decades off, too high in 8, which misses, and is no better than guessing one value for all (rev-vdW-DF2 was 4.0 decades off, too high in 8, and misses). About half of those references are our estimates from the dose that saturates a face, whereas the calculation is for its best site. The 12 chances that H₂ or CH₄ reacts at a collision with a metal were 1.6 decades off, too high in 12, which passes (rev-vdW-DF2 was 1.0 decades off, too high in 10, and passes). The 43 full layers' densities were 27% off, which misses. On metals the outcome was right for 42 of 43 molecules that react on heating, and 18 of 27 that leave whole, which misses. Another 5 of its slowest cases hadn't ended. No rate was checked for a precursor of Mo, Ru or Hf, on a native oxide, or for any precursor on a layer. The Si₃N₄ slab isn't in its lowest form. The values here count from the slab as it was prepared, unless they say otherwise.", "definitions": "Energies are electronic ones, in eV, with no zero-point term. A binding energy, a top and a reaction energy count from the surface and the molecule apart, and are negative where they lie lower. A reaction's top is its highest saddle, or what stands in for one, and its products may lie higher still. Its barrier is that top above the whole molecule's bound state, as it's given. No barrier was searched between that state and the gas or a path's start, so the desorption barrier is taken as the binding's size. A reaction's values are those of the site where its path was followed, and its product may lie lower at another. A table of the fastest reaction's rates takes each method's own fastest at each temperature. Where an earlier saddle is given, though, it does lie between the gas and the bound state, and the top is the highest after it. But on a layer each reaction's way in from the gas was followed too, and gives the top where it's the harder step. A layer's loss counts from the intact layer, with any co-reactant apart. It's that of one of the better-held molecules, so a weaker one may go sooner, and the last ones later. A method that has no value for it is given r²SCAN+rVV10's in the fates. Those and the uptakes are a freshly dosed layer's, before any co-reactant. A star marks what is bound to the surface, and ·H a molecule or ligand that has taken up a hydrogen.", "rates": {"about": "Rates are by transition-state theory, from each named method's energies on r²SCAN+rVV10's structures, with a value for each temperature. The spread is the range of the methods' logarithms. rev-vdW-DF2 and optB88-vdW are close kin, so their agreement shows little. Gases are ideal, with their translation, rigid rotation, symmetry number and spin. Calculated vibrations are r²SCAN+rVV10's harmonic ones, of the whole molecule and of the surface's light atoms that it engages. A small imaginary one counts as real, and any under 50 cm⁻¹ is raised to that. Estimated vibrations come from a rule of ours, which turns a gas's rigid motions into soft vibrations and is fitted to calculated ones, so their prefactors are only typical ones. On 919 calculated states, most of them outside that fit, it misses the free energy's thermal part by 12% on average (about 13-fold in a rate at 280 °C), and by far more with bulky ligands, so it's shifted to match a like calculated state where there is one. For a bulky precursor that is bonded or reacting on an insulator's layer, that shift instead comes from fits of ours to how tightly its structure is held, made on about 4,000 calculated states. With each face left out in turn, they miss those states' thermal part by 5% on average (about threefold in a rate at 250 °C). They're less sure in the most crowded states, and at a top that is no saddle. Every site is taken to cover 0.2 nm², to match the calculated one, to ignore its neighbours and to trap each molecule that strikes it while it's empty. Desorption follows from that by detailed balance. Where an earlier saddle lies between the gas and the bound molecule, desorption has to cross that too. “At once” marks a constant over kT/h, about 10¹³ s⁻¹, where this theory fails and no spread is given. A reaction's rate is how fast an unreacted site is converted for good, if that were its only reaction. A product can fall back until its by-product leaves, or until a further step uses it up, which is assumed to take a second. Only the time that a site spends unreacted is counted, unless a reaction's note says otherwise, so a rate can exceed that step's. A layer's group that leaves as a molecule counts as lost only once it's in the gas. An H atom that splits off an arriving molecule on a metal is assumed not to return. The rate includes the wait for a molecule, so it can't exceed the collisions, and methods that all reach that limit may still differ on the barrier. Tunnelling, other conformers and a weakly bound molecule's free gliding are left out, so the spread isn't the whole error. These are single steps on an ideal face, and not rates of growth.", "celsius": [150, 250, 350], "pressures_Pa": {"precursor": 10, "inhibitor": 100}}, "surfaces": {"Cu(111)": {"is": "bare Cu(111)", "work_function_eV": {"r²SCAN+rVV10": 4.93}}, "Si₃N₄": {"is": "amorphous Si₃N₄ with 4.3 NH₂ and 4.3 NH per nm²", "note": "This is one patch of 1.2 nm² of one glass, whose sites differ from each other and from other patches'. Its top has tetrahedra that share an edge, which may be unusually reactive.", "slab's_band_edges_from_the_vacuum_eV": {"r²SCAN+rVV10": {"highest_filled": -4.53, "lowest_empty": -0.76}, "HSE06-D3(BJ)": {"highest_filled": -5.15, "lowest_empty": -0.75}}}}, "precursor_on_the_clean_surfaces": {"Cu(111)": {"cell": "0.88 nm², 64 atoms before the gas, 4×4 k-points and 540 eV", "doubts": ["Some of these results are doubtful; see the notes after them."], "whole_molecule": {"held_by": "3 bonds between its C and the face's Cu and 3 bonds between its Ru and the face's Cu", "shortest_distances_Å": {"its C to the face's Cu": 1.97, "its Ru to the face's Cu": 2.8}, "its_most_stretched_bond": "Ru–C, by 7%", "bader_charge_of_the_bound_molecule_e": -0.49, "binding_energy_eV": {"r²SCAN+rVV10": -0.74, "rev-vdW-DF2": -0.19, "optB88-vdW": -0.2, "spread": "0.55 eV (74%)"}, "vibrations": "calculated", "desorption": {"log10_prefactor_per_second_at_250_C": 18.4, "log10_rate_constant_per_second": {"r²SCAN+rVV10": [10.4, 11.9, 12.9], "rev-vdW-DF2": ["at once", "at once", "at once"], "optB88-vdW": ["at once", "at once", "at once"]}}}, "fastest_reaction_by_r²SCAN+rVV10_at_250_C": {"equation": "Ru(tmm)(CO)₃ → Ru(tmm)(CO)₂* + CO*", "doubts": ["Its top is the highest structure on the lowest way through all that DFT's search calculated, and may be no true saddle.", "Some of these results are doubtful; see the notes after them."], "sort": "scission of its Ru–CO bond", "lengths_at_its_top_Å": {"Ru–C, parting": 2.1}, "bader_charge_of_the_gas's_atoms_at_its_end_e": -0.65, "reaction_energy_eV": {"r²SCAN+rVV10": -1.67, "rev-vdW-DF2": -1.08, "optB88-vdW": -1.12, "spread": "0.59 eV (35%)"}, "vibrations": "calculated", "log10_prefactor_per_second_at_250_C": 13.4, "notes_on_the_results": {"doubts": ["An approximate top stands in for its transition state, so its rate is rough. By r²SCAN+rVV10 at 250 °C its product mostly falls back, so its rate rests on the assumed further step, and would be higher if that is quicker, as when its parts move apart on the metal or one of them desorbs."]}}, "other_reactions": [{"equation": "Ru(tmm)(CO)₃ → Ru(CO)₃* + tmm*", "doubts": ["Some of these results are doubtful; see the notes after them."], "r²SCAN+rVV10": {"reaction_energy_eV": -1.66}, "notes_on_the_results": {"doubts": ["At 250 °C its product mostly falls back.", "One of its bonds parts where no saddle was located, so its saddle is that of another stage.", "Its saddle is very loose, or another motion's.", "On its path the molecule comes near its periodic image, so the values include that contact."]}}, {"equation": "Ru(tmm)(CO)₃ → C₇H₅O₃Ru* + H*, by C–H scission", "r²SCAN+rVV10": {"reaction_energy_eV": -0.54}}], "notes_on_the_results": {"doubts": ["The lowest pose, at -1.38 eV in r²SCAN+rVV10, has one of the molecule's own bonds open. It isn't taken as the bound molecule, as a reaction's path opens such a bond on its way. That can be easy, and a molecule that settles in that pose is held more firmly, and may face higher barriers, than is given."]}}, "Si₃N₄": {"cell": "1.16 nm², 105 atoms before the gas, 1×1 k-points and 540 eV", "whole_molecule": {"held_by": "no bond or hydrogen bond, going by distances", "shortest_distances_Å": {"its H to the face's N": 2.42}, "bader_charge_of_the_bound_molecule_e": -0.03, "binding_energy_eV": {"r²SCAN+rVV10": -0.68, "rev-vdW-DF2": -0.58, "optB88-vdW": -0.78, "HSE06-D3(BJ)": -0.76, "ωB97M-V": -0.72, "spread": "0.20 eV (29%)"}, "vibrations": "calculated", "desorption": {"log10_prefactor_per_second_at_250_C": 17.0, "log10_rate_constant_per_second": {"r²SCAN+rVV10": [10.3, 11.6, 12.4], "rev-vdW-DF2": [11.5, 12.6, "at once"], "optB88-vdW": [9.1, 10.6, 11.7], "HSE06-D3(BJ)": [9.3, 10.8, 11.8], "ωB97M-V": [9.8, 11.2, 12.1], "spread": [2.4, 2.0, null]}}}, "fastest_reaction_by_r²SCAN+rVV10_at_250_C": {"equation": "Ru(tmm)(CO)₃ → Ru(tmm)(CO)₂* + CO", "sort": "loss of its CO to the gas", "lengths_at_its_top_Å": {"Ru–C, parting": 2.59, "Ru–N, forming": 2.79}, "reaction_energy_with_the_by_product_in_the_gas_eV": {"r²SCAN+rVV10": 0.4, "rev-vdW-DF2": 0.5, "optB88-vdW": 0.27, "HSE06-D3(BJ)": 0.17, "ωB97M-V": 0.06, "spread": "0.44 eV (110%)"}, "desorption_barrier_of_the_by_product_eV": {"r²SCAN+rVV10": 0.23, "rev-vdW-DF2": 0.2, "optB88-vdW": 0.27, "HSE06-D3(BJ)": 0.23, "ωB97M-V": 0.22, "spread": "0.07 eV (30%)"}, "vibrations": "calculated", "log10_prefactor_per_second_at_250_C": 13.0}, "other_reactions": [{"equation": "N–H* + Ru(tmm)(CO)₃ → N–Ru(CO)₃(tmm·H)*", "doubts": ["Some of these results are doubtful; see the notes after them."], "r²SCAN+rVV10": {"reaction_energy_eV": -0.41}, "notes_on_the_results": {"doubts": ["At 250 °C its product mostly falls back.", "Its saddle is very loose, or another motion's.", "Its reaction energy is that of a lower form of the product, to which no way was calculated."]}}, {"equation": "Ru(tmm)(CO)₃ → RuC₇H₆O₃(NH₂)*, with what it took from the face in brackets", "r²SCAN+rVV10": {"reaction_energy_eV": -0.61}}]}}, "inhibitor_on_the_clean_surfaces": {"Cu(111)": {"cell": "0.88 nm², 64 atoms before the gas, 4×4 k-points and 510 eV", "whole_molecule": {"held_by": "no bond or hydrogen bond, going by distances", "shortest_distances_Å": {"its Cl to the face's Cu": 3.0}, "bader_charge_of_the_bound_molecule_e": -0.02, "binding_energy_eV": {"r²SCAN+rVV10": -0.55, "rev-vdW-DF2": -0.39, "optB88-vdW": -0.52, "spread": "0.16 eV (29%)"}, "vibrations": "calculated", "desorption": {"log10_prefactor_per_second_at_250_C": 15.9, "log10_rate_constant_per_second": {"r²SCAN+rVV10": [10.6, 11.6, 12.3], "rev-vdW-DF2": [12.4, "at once", "at once"], "optB88-vdW": [10.9, 11.9, 12.5], "spread": [1.8, null, null]}}}, "fastest_reaction_by_r²SCAN+rVV10_at_250_C": {"equation": "SiMe₂Cl₂ → SiC₂H₆Cl* + Cl*", "sort": "a reaction in which its Si–Cl bond parts", "lengths_at_its_top_Å": {"Si–Cl, parting": 2.21}, "bader_charge_of_the_gas's_atoms_at_its_end_e": -0.62, "reaction_energy_eV": {"r²SCAN+rVV10": -1.2, "rev-vdW-DF2": -0.73, "optB88-vdW": -0.75, "spread": "0.47 eV (39%)"}, "vibrations": "calculated", "log10_prefactor_per_second_at_250_C": 12.4}, "other_reactions": [{"equation": "SiMe₂Cl₂ → SiMe₂Cl* + Cl*", "r²SCAN+rVV10": {"reaction_energy_eV": -1.17}}, {"equation": "SiMe₂Cl₂ → C₂H₅Cl₂Si* + H*, by C–H scission", "doubts": ["Some of these results are doubtful; see the notes after them."], "r²SCAN+rVV10": {"reaction_energy_eV": -0.23}, "notes_on_the_results": {"doubts": ["Its reaction energy is that of a lower form of the product, to which no way was calculated."]}}]}, "Si₃N₄": {"cell": "1.16 nm², 105 atoms before the gas, 1×1 k-points and 510 eV", "whole_molecule": {"held_by": "1 bond between its Si and the face's N and 4 hydrogen bonds between its Cl and the face's H", "shortest_distances_Å": {"its Si to the face's N": 1.84, "its Cl to the face's H": 2.4}, "its_most_stretched_bond": "Si–Cl, by 15%", "bader_charge_of_the_bound_molecule_e": -0.04, "binding_energy_eV": {"r²SCAN+rVV10": -0.58, "rev-vdW-DF2": -0.52, "optB88-vdW": -0.68, "HSE06-D3(BJ)": -0.78, "ωB97M-V": -0.69, "spread": "0.26 eV (45%)"}, "vibrations": "calculated", "desorption": {"log10_prefactor_per_second_at_250_C": 12.4, "log10_rate_constant_per_second": {"r²SCAN+rVV10": [5.2, 6.6, 7.5], "rev-vdW-DF2": [5.5, 6.8, 7.7], "optB88-vdW": [5.6, 6.9, 7.8], "HSE06-D3(BJ)": [4.6, 6.1, 7.1], "ωB97M-V": [4.8, 6.3, 7.2], "spread": [1.0, 0.8, 0.7]}}}, "fastest_reaction_by_r²SCAN+rVV10_at_250_C": {"equation": "N–H* + SiMe₂Cl₂ → N–SiMe₂Cl* + HCl", "sort": "exchange of its Cl with the face's N–H", "lengths_at_its_top_Å": {"N–H, parting": 1.44, "Si–Cl, parting": 3.31, "Si–N, forming": 1.74}, "earlier_saddle_on_the_way_to_the_bound_molecule_eV": {"r²SCAN+rVV10": 0.03, "rev-vdW-DF2": 0.06, "optB88-vdW": -0.1, "HSE06-D3(BJ)": -0.12, "ωB97M-V": -0.05, "spread": "0.18 eV"}, "reaction_energy_with_the_by_product_in_the_gas_eV": {"r²SCAN+rVV10": -0.2, "rev-vdW-DF2": -0.2, "optB88-vdW": -0.33, "HSE06-D3(BJ)": -0.39, "ωB97M-V": -0.32, "spread": "0.19 eV (95%)"}, "desorption_barrier_of_the_by_product_eV": {"r²SCAN+rVV10": 1.05, "rev-vdW-DF2": 0.95, "optB88-vdW": 1.01, "HSE06-D3(BJ)": 1.12, "ωB97M-V": 1.0, "spread": "0.17 eV (16%)"}, "vibrations": "calculated and estimated", "log10_prefactor_per_second_at_250_C": 13.5, "notes_on_the_results": {"doubts": ["Bonds other than its own changed too, and the energies include that.", "The bound molecule, or a like form of it, lies on its path, past a saddle at +0.03 eV in r²SCAN+rVV10. That saddle counts in the rate from the gas and in desorption, though another way in might be lower. The top that is given is the highest after it, and its vibrations are estimated.", "At its path's end the HCl has given its proton to another atom, so its desorption energy includes its forming again."]}}, "other_reactions": [{"equation": "SiMe₂Cl₂ → SiC₂H₆Cl* + Cl*", "r²SCAN+rVV10": {"reaction_energy_eV": -0.83}, "notes_on_the_results": {"doubts": ["At 250 °C its product mostly falls back."]}}]}}, "inhibitor_layers": {"Cu(111)": {"form": "a layer of SiC₂H₆Cl and Cl from SiMe₂Cl₂, held by Si–Cu and Cl–Cu bonds (SiMe₂Cl₂ → SiC₂H₆Cl* + Cl*)", "molecules_in_the_cell": 3, "molecules_per_nm2": 2.0, "height_Å": 4.1, "bonds_to_the_face_of_its_largest_fragment": {"Si–Cu": {"for_each_molecule": 2.0, "mean_Å": 2.48}, "Cl–Cu": {"for_each_molecule": 1.0, "mean_Å": 2.57}}, "share_of_the_face_hidden_from_above": 0.86, "widest_opening_from_above_Å": 1.3, "widest_opening_with_one_missing_Å": 6.6, "energy_of_adding_the_first_eV": {"r²SCAN+rVV10": -1.19, "rev-vdW-DF2": -0.73, "optB88-vdW": -0.75, "spread": "0.46 eV (39%)"}, "notes_on_the_results": {"doubts": ["By r²SCAN+rVV10 this form wouldn't be taken up in 100 s at 100 Pa and then stay for a second, between 100 and 300 °C, so the layer may not form."]}}, "Si₃N₄": {"form": "a layer of SiC₂H₆Cl from SiMe₂Cl₂, held by Si–N bonds, in place of some of the face's H (SiMe₂Cl₂ + H* → SiC₂H₆Cl* + HCl)", "molecules_in_the_cell": 3, "molecules_per_nm2": 2.6, "height_Å": 3.3, "bonds_to_the_face": {"Si–N": {"for_each_molecule": 1.0, "mean_Å": 1.71}}, "share_of_the_face_hidden_from_above": 0.76, "widest_opening_from_above_Å": 4.3, "widest_opening_with_one_missing_Å": 4.8, "face's_protons_left_in_the_cell": {"N–H": 12}, "energy_of_adding_the_first_eV": {"r²SCAN+rVV10": -0.2, "rev-vdW-DF2": -0.19, "optB88-vdW": -0.33, "HSE06-D3(BJ)": -0.38, "ωB97M-V": -0.32, "spread": "0.19 eV (95%)"}, "loss_by_heat": {"equation": "C₂H₇ClNSi* + H* → C₂H₈ClNSi", "doubts": ["Some of these results are doubtful; see the notes after them."], "reaction_energy_with_the_by_product_in_the_gas_eV": {"r²SCAN+rVV10": 3.49, "rev-vdW-DF2": 3.16, "optB88-vdW": 3.45, "HSE06-D3(BJ)": 3.7, "ωB97M-V": 3.75, "spread": "0.59 eV (17%)"}, "vibrations": "calculated", "log10_rate_per_molecule_per_second": {"r²SCAN+rVV10": [-21.2, -13.5, -8.3], "rev-vdW-DF2": [-17.4, -10.4, -5.7], "optB88-vdW": [-20.8, -13.1, -8.0], "HSE06-D3(BJ)": [-23.8, -15.6, -10.1], "ωB97M-V": [-24.4, -16.1, -10.4], "spread": [7.0, 5.7, 4.7]}, "notes_on_the_results": {"doubts": ["The layer is crowded, in that its weakest molecule gains 0.4 eV less than a lone one in r²SCAN+rVV10. Any one molecule's loss can relieve that, so a fast loss may only thin the layer."]}}}}, "precursor_on_a_full_layer": {"Cu(111)": "It wasn't calculated, since this layer isn't shown to stay at any of these temperatures, by any of the methods.", "Si₃N₄": {"cell": "1.16 nm², with 132 atoms in the slab and its layer, 1×1 k-points and a cutoff of 540 eV", "not_searched": ["No attack on the inhibitor was searched, since none of the usual sorts suits it and this precursor.", "The clean face's reaction Ru(tmm)(CO)₃ → RuC₇H₆O₃(NH₂)*, with what it took from the face in brackets wasn't searched here.", "The products of loss of its CO to the gas didn't keep their bonds as DFT relaxed them."], "whole_molecule": {"held_by": "no bond or hydrogen bond, going by distances", "shortest_distances_Å": {"its H to an inhibitor's Cl": 2.72}, "height_of_its_Ru_above_the_undisturbed_layer's_highest_heavy_atom_Å": 2.4, "bader_charge_of_the_bound_molecule_e": -0.01, "binding_energy_eV": {"r²SCAN+rVV10": -0.55, "rev-vdW-DF2": -0.49, "optB88-vdW": -0.73, "HSE06-D3(BJ)": -0.58, "ωB97M-V": -0.61, "spread": "0.24 eV (44%)"}, "vibrations": "estimated", "desorption": {"log10_rate_constant_per_second": {"r²SCAN+rVV10": [12.4, "at once", "at once"], "rev-vdW-DF2": ["at once", "at once", "at once"], "optB88-vdW": [10.2, 11.6, 12.6], "HSE06-D3(BJ)": [11.9, "at once", "at once"], "ωB97M-V": [11.6, 12.8, "at once"]}}}}}, "precursor_on_a_layer_with_one_molecule_missing": {"Cu(111)": "It wasn't calculated, since this layer isn't shown to stay at any of these temperatures, by any of the methods.", "Si₃N₄": {"cell": "1.16 nm², with 123 atoms in the slab and its layer, 1×1 k-points and a cutoff of 540 eV", "not_searched": ["No attack on the inhibitor was searched, since none of the usual sorts suits it and this precursor.", "The clean face's reaction Ru(tmm)(CO)₃ → RuC₇H₆O₃(NH₂)*, with what it took from the face in brackets wasn't searched here."], "whole_molecule": {"held_by": "no bond or hydrogen bond, going by distances", "shortest_distances_Å": {"its H to an inhibitor's Cl": 2.69}, "height_of_its_Ru_above_the_undisturbed_layer's_highest_heavy_atom_Å": 1.3, "bader_charge_of_the_bound_molecule_e": -0.03, "binding_energy_eV": {"r²SCAN+rVV10": -0.59, "rev-vdW-DF2": -0.52, "optB88-vdW": -0.8, "HSE06-D3(BJ)": -0.62, "ωB97M-V": -0.65, "spread": "0.28 eV (47%)"}, "vibrations": "estimated", "desorption": {"log10_prefactor_per_second_at_250_C": 17.6, "log10_rate_constant_per_second": {"r²SCAN+rVV10": [11.8, 12.9, "at once"], "rev-vdW-DF2": [12.7, "at once", "at once"], "optB88-vdW": [9.4, 11.0, 12.0], "HSE06-D3(BJ)": [11.5, 12.7, "at once"], "ωB97M-V": [11.1, 12.4, "at once"], "spread": [3.3, null, null]}}}, "fastest_reaction_by_r²SCAN+rVV10_at_250_C": {"equation": "Ru(tmm)(CO)₃ → Ru(tmm)(CO)₂* + CO", "doubts": ["Some of these results are doubtful; see the notes after them."], "sort": "loss of its CO to the gas", "lengths_at_its_top_Å": {"Ru–C, parting": 2.78, "Ru–N, forming": 2.83}, "reaction_energy_with_the_by_product_in_the_gas_eV": {"r²SCAN+rVV10": 0.92, "rev-vdW-DF2": 1.03, "optB88-vdW": 0.75, "HSE06-D3(BJ)": 0.81, "ωB97M-V": 0.57, "spread": "0.46 eV (50%)"}, "desorption_barrier_of_the_by_product_eV": {"r²SCAN+rVV10": 0.1, "rev-vdW-DF2": 0.09, "optB88-vdW": 0.13, "HSE06-D3(BJ)": 0.12, "ωB97M-V": 0.09, "spread": "0.04 eV (40%)"}, "vibrations": "estimated", "log10_prefactor_per_second_at_250_C": 13.0, "notes_on_the_results": {"doubts": ["Its saddle wasn't followed down to the reactants and the products."]}}}}, "comparison": {"about": "These are calculated steps on ideal slabs, and no forecast of whether or where a film grows, even where the methods agree. A rule that we built on such steps called 22 of 50 published cases of selective deposition rightly (44%), where always saying “no selectivity” gets 25. What follows comes from the same states as the rates above. The precursor's uptake is how often an empty site gains it for at least a second. Where the bound molecule stays that long, every collision is assumed to count, less any that a calculated saddle before that state turns back. Otherwise it's the collisions times the chance of its likeliest reaction that leaves its central atom there. It has a range where a product can fall back or carry that atom off, or where the whole molecule, if it ignored its neighbours, would fill most sites but leaves within a second, as the further step that uses that state up takes a second or no time. Where r²SCAN+rVV10 has a by-product leave within that second, its calculated exit is the further step, and gives no range. By our own criterion the inhibitor stays where a lone molecule takes the layer's form within 100 s at 100 Pa, and then can't return to the gas within a second. A form that loses an H to a metal, or an acidic one to a bare metallic nitride's N or a metal's adsorbed O (whose hop to the metal is assumed), stays instead unless it's over 0.2 eV uphill in free energy, with that H adsorbed or gone as H₂ at 0.1 Pa, and always where we lack the H's energy. The layer is then taken to be complete, unless heat removes one of its molecules, or takes one over the top of a scission on a metal (other than a β hydrogen's), within a second, which may only thin it, and the precursor then has no rate. Nor has it where a form that wouldn't last crosses such a top, or loses one of two fragments other than H, sooner than it returns to the gas. Otherwise, where no form stays the surface is taken to be clean, though a few molecules may still break there, and where only another form does, whose layer wasn't calculated, the precursor has no rate. A layer is full by our own cut-off on what a further molecule gains, and a missing molecule's site is as it was before the inhibitor came. Further bonds, cross-links and reactions of a molecule's leftover ligands are left out, and only a few sorts of loss were searched. A form that has given off a by-product is assumed not to return, though on a hydroxylated oxide it might, by taking a neighbouring OH's proton.", "the_inhibitor's_fate": {"Cu(111)": {"r²SCAN+rVV10": ["reacts too slowly to stay", "reacts too slowly to stay", "doesn't stay"], "rev-vdW-DF2": ["reacts too slowly to stay", "doesn't stay", "doesn't stay"], "optB88-vdW": ["reacts too slowly to stay", "doesn't stay", "doesn't stay"]}, "Si₃N₄": {"r²SCAN+rVV10": ["stays", "stays", "stays"], "rev-vdW-DF2": ["stays", "stays", "stays"], "optB88-vdW": ["stays", "stays", "stays"], "HSE06-D3(BJ)": ["stays", "stays", "stays"], "ωB97M-V": ["stays", "stays", "stays"]}}, "log10_of_the_precursor's_uptake_on_Cu(111)_over_that_on_Si₃N₄": {"without the inhibitor": {"r²SCAN+rVV10": ["9.8 to 14.6", "7.3 to 13.7", "5.0 to 11.9"], "rev-vdW-DF2": ["4.8 to 10.9", "1.7 to 10.0", "0.0 to 8.4"], "optB88-vdW": ["1.8 to 9.8", "-0.4 to 8.3", "-2.3 to 7.0"], "spread": [8.0, 7.7, 7.3]}}, "at_250_C": {"the inhibitor": "By r²SCAN+rVV10, on Cu(111) the inhibitor reacts too slowly to stay, and on Si₃N₄ it stays. On Cu(111) the inhibitor would react in about 10^2.4 s, so a longer dose or a slightly lower barrier would leave some of it. On Si₃N₄ each of its molecules keeps a reactive group on its Si, whose further reactions are left out. On Si₃N₄ no rate is given for the layer's loss by H₂.", "without the inhibitor": "By r²SCAN+rVV10, on Cu(111) the precursor is taken up by reacting (Ru(tmm)(CO)₃ → Ru(tmm)(CO)₂* + CO*), at very roughly 10^3 s⁻¹, or at about 10^4 s⁻¹ if the product of another path (Ru(tmm)(CO)₃ → Ru(CO)₃* + tmm*), which can fall back, is used up at once. On Cu(111) the top is approximate, so the rate is rough. On Si₃N₄ the precursor is taken up by reacting (Ru(tmm)(CO)₃ → Ru(tmm)(CO)₂* + CO), at about 10^-10 s⁻¹, or at about 10^-5 s⁻¹ if the product of another path (N–H* + Ru(tmm)(CO)₃ → N–Ru(CO)₃(tmm·H)*), which can fall back, is used up at once. Its calculated uptake is at least tenfold faster on Cu(111) by r²SCAN+rVV10 and rev-vdW-DF2, but left undecided between the two by optB88-vdW."}}, "run_times": {"about": "Measured hours of all the calculations that this pair draws on, most of which other records share. A card is a GPU.", "programs": ["dft", "dft", "PET-MAD-S 1.6.0", "dft-python", "simple-dftd3 1.7"], "r²SCAN+rVV10": {"core_hours": 1390.09, "card_hours": 0.31}, "rev-vdW-DF2": {"core_hours": 166.82}, "optB88-vdW": {"core_hours": 153.15}, "HSE06-D3(BJ)": {"core_hours": 34.69, "card_hours": 0.07}, "ωB97M-V": {"core_hours": 151.89, "card_hours": 0.12}, "searches, and other runs": {"core_hours": 577.64, "card_hours": 0.2}}}